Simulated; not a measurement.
{"material": "Sb on ZnS(110)", "family": "semiconductors under one contact", "design": {"semiconductor": "ZnS", "face": "(110)", "contact": "Sb"}, "name": "Sb on ZnS(110)", "semiconductor": "ZnS", "semiconductor_face": "(110)", "contact": "Sb", "contact_structure": "arsenic type", "contact_space_group": "R-3m", "spin": "none, so any magnetic order is left out", "terminating_element": null, "segregated_element": null, "method": "Periodic cells of alternating semiconductor and contact, each with two interfaces and its own orientation of the contact, which takes the strain. The learned potential PET-MAD chose each cell's endings and arrangement. Our DFT code then relaxed all but the semiconductor's middle in r²SCAN (PAW, 480 eV). A barrier joins r²SCAN's Fermi level to the bulk's HSE06 band edges through the electrostatic potential in that middle, with spin–orbit coupling in the valence edge. It and the interface energy are means of the cell's two interfaces. The interface energy is against the bulk semiconductor and the strained contact, whose strain energy is the learned potential's, at the chemical potentials given, which are in the middle of any range that is left free, and against the pure element for any added atoms. That with no reservoir has each cell at the potentials that favour it least, of those that the two crystals allow. A relaxation has settled once its forces are under 0.12 eV/Å and the next step promises under 0.03 eV, or once they are under 0.35 eV/Å and two steps have gained under 0.03 eV.", "check_against_measurements": {"summary": "The calculated electron barriers were compared with 84 published values, for cleanly laid metals and a few silicides on 16 semiconductors, and their difference between two semiconductors under one contact was 0.42 eV off (root mean square), or 0.38 eV without two partly finished cases. Diamond, SiC, GaN and ZnO were then set aside, as their barriers had been 0.6 to 1.2 eV off in separate checks of changing the contact, and on the other eleven it was 0.30 eV off, against 0.58 eV for predicting none, with barriers that were 0.16 eV too low on average, and nearly 0.4 eV on ZnS, ZnTe and CdTe. The difference between two contacts on one III–V crystal was worse than predicting none, and so was that between two nitrides or other such compounds on Si or Ge. On Ge, counting a later comparison, six of the seven contacts that were calculated under 0.35 eV measure 0.49 to 0.60. The ordered alloys, InAs, GaSb, AlSb, AlP, BP, BAs, BeTe, CdSe, the polar faces of CdS, compound contacts on any of these but Si and Ge, hole barriers, interface energies and the effect of changing the face are unchecked.", "properties": {"electron barrier": {"bar": "missed, with an error in a change of 0.42 eV, against a bar of 0.40 and 1.50 for predicting no change, once two partly finished cases are counted", "least_change_taken_as_resolved": "0.45 eV"}}, "failed": {"a barrier's change between two contacts on one III–V crystal": "an error in a change of 0.22 eV, against a bar of 0.40 and 0.17 for predicting no change", "a barrier's change between two nitrides or other such compounds on Si or Ge": "an error in a change of 0.36 eV, against a bar of 0.40 and 0.26 for predicting no change"}}, "notes": ["every interface is clean and at 0 K; the search lets the outer 3 to 4 Å of each crystal mix, which for a reactive metal can take up most or all of the contact, as that may be only 11 Å thick", "the search is short and can miss the lowest arrangement, and the barriers have no image lowering or band bending", "the k-mesh is shifted to leave out the zone's centre, so states at a band's very edge aren't sampled; a negative barrier means that the Fermi level lies in the band, and its size is rough", "VASP supplied the band edges' small steps from the k-mesh to the true extrema, and the spin–orbit shift"], "electron_barrier_eV": 1.39, "hole_barrier_eV": 1.97, "hse06_band_gap_eV": 3.36, "interface_energy_J_per_m2": 0.65, "interface_energy_with_no_reservoir_J_per_m2": 0.65, "values_are": "means over the cells", "cells_without_a_result": 0, "barrier_standard_error_eV": 0.14, "barrier_standard_error_is": "from these cells' scatter", "chemical_potentials_against_the_elements_eV": {"Zn": -0.98, "S": -0.98, "Sb": 0.0}, "cells": [{"contact_face": "(0001)", "contact_strains_percent": [1.4, -0.7], "area_angstrom2": 82.1, "formula": "S60Sb40Zn60", "electron_barrier_eV": 1.23, "hole_barrier_eV": 2.12, "interface_energy_J_per_m2": 0.6, "k_mesh": [4, 4, 1], "largest_force_eV_per_angstrom": 0.03, "relaxation_settled": true, "thickest_mixed_layer_angstrom": 0.0, "contact_atoms": 40, "contact_atoms_over_3.6_angstrom_from_the_semiconductors": 34, "structure_from_the_learned_potential": {"lattice_angstrom": [[-7.62, 0.0, 0.0], [-3.81, -10.776, 0.0], [-1.285, 2.161, 45.633]], "species": ["Sb", "Sb", "Sb", "Sb", "Sb", "Sb", "Sb", "Sb", "Sb", "Sb", "S", "S", "S", "S", "Zn", "Zn", "Zn", "Zn", "Zn", "Zn", "Zn", "Zn", "S", "S", "S", "S", "S", "S", "S", "S", "Zn", "Zn", "Zn", "Zn", "Zn", "Zn", "Zn", "Zn", "S", "S", "S", "S", "S", "S", "S", "S", "Zn", "Zn", "Zn", "Zn", "S", "S", "S", "S", "Zn", "Zn", "Zn", "Zn", "S", "S", "S", "S", "Zn", "Zn", "Zn", "Zn", "S", "S", "S", "S", "Zn", "Zn", "Zn", "Zn", "S", "S", "S", "S", "Zn", "Zn", "Zn", "Zn", "S", "S", "S", "S", "Zn", "Zn", "Zn", "Zn", "S", "S", "S", "S", "Zn", "Zn", "Zn", "Zn", "S", "S", "S", "S", "Zn", "Zn", "Zn", "Zn", "Zn", "Zn", "Zn", "Zn", "S", "S", "S", "S", "S", "S", "S", "S", "Zn", "Zn", "Zn", "Zn", "Zn", "Zn", "Zn", "Zn", "S", "S", "S", "S", "Sb", "Sb", "Sb", "Sb", "Sb", "Sb", "Sb", "Sb", "Sb", "Sb", "Sb", "Sb", "Sb", "Sb", "Sb", "Sb", "Sb", "Sb", "Sb", "Sb", "Sb", "Sb", "Sb", "Sb", "Sb", "Sb", "Sb", "Sb", "Sb", "Sb"], "cartesian_positions_angstrom": [[-2.532, -1.516, -17.788], [-2.565, -5.824, -17.734], [-10.219, -10.133, -17.728], [-6.388, -7.981, -17.689], [-6.42, -3.657, -17.688], [-7.676, -10.209, -16.278], [-3.854, -3.637, -16.27], [-3.857, -7.955, -16.203], [-7.68, -5.836, -16.193], [-7.684, -1.474, -16.192], [-5.694, -9.344, -13.442], [-1.904, -3.944, -13.439], [-9.542, -9.33, -13.43], [-5.714, -3.948, -13.419], [-7.62, -5.162, -13.183], [-3.806, -10.502, -13.01], [-7.622, -10.45, -13.026], [-3.806, -5.031, -12.913], [-5.714, -8.082, -11.49], [-1.897, -2.695, -11.485], [-9.521, -8.08, -11.477], [-5.718, -2.7, -11.474], [-7.618, -6.726, -11.486], [-3.808, -1.338, -11.454], [-7.617, -1.347, -11.419], [-3.808, -6.731, -11.411], [-5.715, -9.409, -9.554], [-1.902, -4.024, -9.553], [-9.52, -9.411, -9.547], [-5.714, -4.026, -9.542], [-7.618, -5.387, -9.545], [-3.807, 0.003, -9.517], [-7.618, 0.015, -9.5], [-3.808, -5.377, -9.486], [-5.718, -8.075, -7.628], [-1.902, -2.69, -7.628], [-9.519, -8.075, -7.624], [-5.716, -2.688, -7.622], [-7.619, -6.724, -7.637], [-3.808, -1.344, -7.625], [-7.62, -1.341, -7.616], [-3.808, -6.735, -7.609], [-9.522, -9.425, -5.722], [-5.716, -9.424, -5.724], [-5.715, -4.037, -5.721], [-1.904, -4.037, -5.723], [-7.619, -5.389, -5.715], [-3.809, -5.383, -5.705], [-3.808, 0.0, -5.711], [0.0, 0.005, -5.707], [-7.62, -6.735, -3.81], [-3.81, -6.735, -3.81], [-3.81, -1.347, -3.81], [-7.62, -1.347, -3.81], [-5.715, -2.694, -3.81], [-1.905, -2.694, -3.81], [-5.715, -8.082, -3.81], [-9.525, -8.082, -3.81], [-5.715, -4.041, -1.905], [-1.905, -4.041, -1.905], [-5.715, -9.429, -1.905], [-9.525, -9.429, -1.905], [-3.81, 0.0, -1.905], [0.0, 0.0, -1.905], [-3.81, -5.388, -1.905], [-7.62, -5.388, -1.905], [-3.81, -1.347, 0.0], [-7.62, -1.347, 0.0], [-3.81, -6.735, 0.0], [-7.62, -6.735, 0.0], [-5.715, -8.082, 0.0], [-9.525, -8.082, 0.0], [-1.905, -2.694, 0.0], [-5.715, -2.694, 0.0], [-5.715, -9.429, 1.905], [-9.525, -9.429, 1.905], [-1.905, -4.041, 1.905], [-5.715, -4.041, 1.905], [-3.81, -5.388, 1.905], [-7.62, -5.388, 1.905], [0.0, 0.0, 1.905], [-3.81, 0.0, 1.905], [-3.81, -6.735, 3.81], [-7.62, -6.735, 3.81], [-7.62, -1.347, 3.81], [-3.81, -1.347, 3.81], [-1.905, -2.694, 3.81], [-5.715, -2.694, 3.81], [-9.525, -8.082, 3.81], [-5.715, -8.082, 3.81], [-1.904, -4.04, 5.719], [-5.716, -4.039, 5.722], [-9.524, -9.426, 5.722], [-5.717, -9.428, 5.72], [0.0, 0.003, 5.708], [-3.811, -0.001, 5.712], [-7.62, -5.39, 5.717], [-3.81, -5.385, 5.706], [-3.811, -6.74, 7.608], [-7.62, -1.345, 7.615], [-3.811, -1.349, 7.622], [-7.62, -6.729, 7.636], [-1.904, -2.692, 7.622], [-5.72, -8.08, 7.624], [-9.521, -8.079, 7.628], [-5.717, -2.694, 7.628], [-3.81, -5.384, 9.487], [-7.62, 0.009, 9.5], [-3.811, -0.004, 9.516], [-7.621, -5.395, 9.545], [-1.904, -4.033, 9.54], [-5.718, -9.418, 9.545], [-9.523, -9.416, 9.552], [-5.717, -4.032, 9.55], [-3.81, -6.741, 11.408], [-7.621, -1.356, 11.417], [-3.81, -1.349, 11.449], [-7.621, -6.735, 11.484], [-1.9, -2.71, 11.474], [-5.718, -8.089, 11.478], [-5.721, -2.706, 11.485], [-9.524, -8.092, 11.49], [-3.814, -5.041, 12.909], [-7.62, -10.46, 13.018], [-3.814, -10.512, 13.009], [-7.621, -5.174, 13.183], [-1.906, -3.959, 13.416], [-5.699, -9.342, 13.426], [-5.717, -3.955, 13.437], [-9.545, -9.353, 13.441], [-3.768, -7.938, 16.206], [-7.555, -1.46, 16.2], [-7.57, -5.837, 16.198], [-3.766, -3.629, 16.276], [-7.563, -10.206, 16.285], [-8.816, -3.642, 17.686], [-8.858, -7.978, 17.69], [-5.018, -10.114, 17.731], [-5.061, -5.809, 17.735], [-5.086, -1.506, 17.795], [-6.334, -3.665, 20.11], [-2.512, -1.506, 20.107], [-10.136, -10.127, 20.107], [-6.327, -7.967, 20.099], [-2.519, -5.816, 20.089], [-3.802, -7.959, 21.592], [-7.62, -5.821, 21.593], [-3.795, -3.662, 21.591], [-7.61, -1.501, 21.601], [-7.605, -10.125, 21.597], [-5.103, -5.805, 24.044], [-8.911, -3.668, 24.045], [-5.106, -1.51, 24.044], [-5.103, -10.121, 24.042], [-8.921, -7.97, 24.045], [-10.199, -10.127, 25.531], [-6.389, -7.965, 25.535], [-2.581, -5.808, 25.541], [-6.389, -3.659, 25.544], [-2.57, -1.505, 25.532]]}, "structure_relaxed_in_r2scan": {"lattice_angstrom": [[-7.62, 0.0, 0.0], [-3.81, -10.776, 0.0], [-1.274, 2.145, 45.649]], "species": ["Sb", "Sb", "Sb", "Sb", "Sb", "Sb", "Sb", "Sb", "Sb", "Sb", "S", "S", "S", "S", "Zn", "Zn", "Zn", "Zn", "Zn", "Zn", "Zn", "Zn", "S", "S", "S", "S", "S", "S", "S", "S", "Zn", "Zn", "Zn", "Zn", "Zn", "Zn", "Zn", "Zn", "S", "S", "S", "S", "S", "S", "S", "S", "Zn", "Zn", "Zn", "Zn", "S", "S", "S", "S", "Zn", "Zn", "Zn", "Zn", "S", "S", "S", "S", "Zn", "Zn", "Zn", "Zn", "S", "S", "S", "S", "Zn", "Zn", "Zn", "Zn", "S", "S", "S", "S", "Zn", "Zn", "Zn", "Zn", "S", "S", "S", "S", "Zn", "Zn", "Zn", "Zn", "S", "S", "S", "S", "Zn", "Zn", "Zn", "Zn", "S", "S", "S", "S", "Zn", "Zn", "Zn", "Zn", "Zn", "Zn", "Zn", "Zn", "S", "S", "S", "S", "S", "S", "S", "S", "Zn", "Zn", "Zn", "Zn", "Zn", "Zn", "Zn", "Zn", "S", "S", "S", "S", "Sb", "Sb", "Sb", "Sb", "Sb", "Sb", "Sb", "Sb", "Sb", "Sb", "Sb", "Sb", "Sb", "Sb", "Sb", "Sb", "Sb", "Sb", "Sb", "Sb", "Sb", "Sb", "Sb", "Sb", "Sb", "Sb", "Sb", "Sb", "Sb", "Sb"], "cartesian_positions_angstrom": [[-2.531, -1.518, -17.84], [-2.565, -5.818, -17.765], [-10.226, -10.12, -17.747], [-6.373, -7.986, -17.71], [-6.418, -3.654, -17.706], [-7.66, -10.221, -16.314], [-3.836, -3.628, -16.314], [-3.84, -7.936, -16.218], [-7.664, -5.85, -16.204], [-7.679, -1.476, -16.209], [-5.696, -9.346, -13.42], [-1.907, -3.949, -13.426], [-9.546, -9.333, -13.41], [-5.72, -3.957, -13.403], [-7.626, -5.179, -13.193], [-3.808, -10.497, -12.982], [-7.624, -10.456, -13.022], [-3.809, -5.034, -12.904], [-5.718, -8.081, -11.487], [-1.899, -2.7, -11.488], [-9.522, -8.079, -11.475], [-5.721, -2.703, -11.474], [-7.62, -6.729, -11.469], [-3.811, -1.345, -11.441], [-7.619, -1.354, -11.399], [-3.81, -6.733, -11.393], [-5.717, -9.414, -9.539], [-1.904, -4.029, -9.539], [-9.521, -9.416, -9.534], [-5.714, -4.03, -9.529], [-7.619, -5.384, -9.547], [-3.808, 0.003, -9.519], [-7.62, 0.017, -9.496], [-3.809, -5.376, -9.482], [-5.72, -8.078, -7.629], [-1.903, -2.693, -7.629], [-9.519, -8.079, -7.626], [-5.716, -2.691, -7.624], [-7.62, -6.726, -7.633], [-3.809, -1.346, -7.62], [-7.62, -1.343, -7.61], [-3.809, -6.738, -7.603], [-9.523, -9.426, -5.717], [-5.717, -9.425, -5.718], [-5.716, -4.039, -5.716], [-1.904, -4.038, -5.718], [-7.62, -5.387, -5.719], [-3.81, -5.381, -5.708], [-3.809, 0.002, -5.715], [-0.0, 0.008, -5.709], [-7.62, -6.735, -3.81], [-3.81, -6.735, -3.81], [-3.81, -1.347, -3.81], [-7.62, -1.347, -3.81], [-5.715, -2.694, -3.81], [-1.905, -2.694, -3.81], [-5.715, -8.082, -3.81], [-9.525, -8.082, -3.81], [-5.715, -4.041, -1.905], [-1.905, -4.041, -1.905], [-5.715, -9.429, -1.905], [-9.525, -9.429, -1.905], [-3.81, 0.0, -1.905], [0.0, 0.0, -1.905], [-3.81, -5.388, -1.905], [-7.62, -5.388, -1.905], [-3.81, -1.347, 0.0], [-7.62, -1.347, 0.0], [-3.81, -6.735, 0.0], [-7.62, -6.735, 0.0], [-5.715, -8.082, 0.0], [-9.525, -8.082, 0.0], [-1.905, -2.694, 0.0], [-5.715, -2.694, 0.0], [-5.715, -9.429, 1.905], [-9.525, -9.429, 1.905], [-1.905, -4.041, 1.905], [-5.715, -4.041, 1.905], [-3.81, -5.388, 1.905], [-7.62, -5.388, 1.905], [0.0, 0.0, 1.905], [-3.81, 0.0, 1.905], [-3.81, -6.735, 3.81], [-7.62, -6.735, 3.81], [-7.62, -1.347, 3.81], [-3.81, -1.347, 3.81], [-1.905, -2.694, 3.81], [-5.715, -2.694, 3.81], [-9.525, -8.082, 3.81], [-5.715, -8.082, 3.81], [-1.904, -4.04, 5.715], [-5.716, -4.04, 5.717], [-9.523, -9.426, 5.718], [-5.717, -9.428, 5.716], [0.0, 0.006, 5.71], [-3.811, 0.001, 5.715], [-7.62, -5.389, 5.72], [-3.81, -5.383, 5.708], [-3.81, -6.741, 7.602], [-7.619, -1.346, 7.609], [-3.811, -1.349, 7.619], [-7.62, -6.729, 7.632], [-1.903, -2.694, 7.623], [-5.721, -8.082, 7.625], [-9.52, -8.081, 7.629], [-5.717, -2.696, 7.629], [-3.81, -5.381, 9.482], [-7.62, 0.012, 9.496], [-3.811, -0.001, 9.517], [-7.62, -5.389, 9.548], [-1.905, -4.035, 9.528], [-5.718, -9.42, 9.533], [-9.522, -9.418, 9.538], [-5.716, -4.034, 9.538], [-3.81, -6.739, 11.392], [-7.621, -1.36, 11.398], [-3.809, -1.35, 11.438], [-7.62, -6.734, 11.47], [-1.899, -2.709, 11.473], [-5.718, -8.084, 11.474], [-5.721, -2.706, 11.486], [-9.522, -8.086, 11.486], [-3.812, -5.04, 12.901], [-7.617, -10.461, 13.016], [-3.812, -10.506, 12.984], [-7.616, -5.186, 13.197], [-1.902, -3.963, 13.402], [-5.694, -9.34, 13.408], [-5.714, -3.955, 13.424], [-9.545, -9.352, 13.419], [-3.783, -7.923, 16.215], [-7.561, -1.462, 16.207], [-7.576, -5.838, 16.203], [-3.786, -3.612, 16.311], [-7.58, -10.208, 16.31], [-8.823, -3.647, 17.702], [-8.869, -7.981, 17.709], [-5.017, -10.112, 17.744], [-5.056, -5.808, 17.762], [-5.09, -1.507, 17.84], [-6.347, -3.663, 20.125], [-2.524, -1.499, 20.134], [-10.149, -10.124, 20.125], [-6.34, -7.961, 20.12], [-2.528, -5.814, 20.119], [-3.805, -7.965, 21.621], [-7.614, -5.819, 21.628], [-3.801, -3.665, 21.619], [-7.602, -1.506, 21.632], [-7.607, -10.122, 21.623], [-5.094, -5.814, 24.022], [-8.908, -3.67, 24.012], [-5.101, -1.508, 24.022], [-5.106, -10.13, 24.012], [-8.919, -7.969, 24.02], [-10.185, -10.13, 25.514], [-6.373, -7.979, 25.513], [-2.56, -5.815, 25.528], [-6.374, -3.667, 25.518], [-2.554, -1.517, 25.516]]}}, {"contact_face": "(10-11)", "contact_strains_percent": [-0.7, -6.2], "area_angstrom2": 82.1, "formula": "S60Sb40Zn60", "electron_barrier_eV": 1.26, "hole_barrier_eV": 2.1, "interface_energy_J_per_m2": 0.58, "k_mesh": [4, 4, 1], "largest_force_eV_per_angstrom": 0.033, "relaxation_settled": true, "thickest_mixed_layer_angstrom": 0.0, "contact_atoms": 40, "contact_atoms_over_3.6_angstrom_from_the_semiconductors": 34, "structure_from_the_learned_potential": {"lattice_angstrom": [[-7.62, 0.0, 0.0], [-3.81, -10.776, 0.0], [-1.294, -1.099, 45.626]], "species": ["Sb", "Sb", "Sb", "Sb", "Sb", "Sb", "Sb", "Sb", "Sb", "Sb", "S", "S", "S", "S", "Zn", "Zn", "Zn", "Zn", "Zn", "Zn", "Zn", "Zn", "S", "S", "S", "S", "S", "S", "S", "S", "Zn", "Zn", "Zn", "Zn", "Zn", "Zn", "Zn", "Zn", "S", "S", "S", "S", "S", "S", "S", "S", "Zn", "Zn", "Zn", "Zn", "S", "S", "S", "S", "Zn", "Zn", "Zn", "Zn", "S", "S", "S", "S", "Zn", "Zn", "Zn", "Zn", "S", "S", "S", "S", "Zn", "Zn", "Zn", "Zn", "S", "S", "S", "S", "Zn", "Zn", "Zn", "Zn", "S", "S", "S", "S", "Zn", "Zn", "Zn", "Zn", "S", "S", "S", "S", "Zn", "Zn", "Zn", "Zn", "S", "S", "S", "S", "Zn", "Zn", "Zn", "Zn", "Zn", "Zn", "Zn", "Zn", "S", "S", "S", "S", "S", "S", "S", "S", "Zn", "Zn", "Zn", "Zn", "Zn", "Zn", "Zn", "Zn", "S", "S", "S", "S", "Sb", "Sb", "Sb", "Sb", "Sb", "Sb", "Sb", "Sb", "Sb", "Sb", "Sb", "Sb", "Sb", "Sb", "Sb", "Sb", "Sb", "Sb", "Sb", "Sb", "Sb", "Sb", "Sb", "Sb", "Sb", "Sb", "Sb", "Sb", "Sb", "Sb"], "cartesian_positions_angstrom": [[-6.341, -1.524, -17.792], [-6.369, -5.828, -17.738], [-6.404, -10.131, -17.732], [-10.195, -7.989, -17.691], [-2.616, -3.66, -17.693], [-3.863, -10.216, -16.278], [-7.668, -3.646, -16.277], [-7.665, -7.956, -16.204], [-3.872, -1.471, -16.198], [-3.866, -5.843, -16.196], [-9.504, -9.343, -13.442], [-5.713, -3.945, -13.44], [-5.731, -9.329, -13.43], [-1.904, -3.949, -13.421], [-3.81, -5.161, -13.179], [-7.616, -10.499, -13.007], [-3.811, -10.45, -13.026], [-7.616, -5.032, -12.915], [-9.524, -8.082, -11.49], [-5.707, -2.695, -11.486], [-5.71, -8.08, -11.478], [-1.907, -2.7, -11.475], [-3.807, -6.726, -11.485], [-7.618, -1.339, -11.454], [-3.806, -1.347, -11.419], [-7.618, -6.731, -11.412], [-5.712, -4.024, -9.554], [-9.525, -9.408, -9.554], [-5.71, -9.411, -9.548], [-1.904, -4.025, -9.543], [-3.808, -5.386, -9.544], [-7.617, 0.004, -9.517], [-3.808, 0.015, -9.5], [-7.618, -5.377, -9.487], [-5.712, -2.689, -7.628], [-9.528, -8.074, -7.628], [-1.905, -2.687, -7.623], [-5.709, -8.075, -7.625], [-3.809, -6.724, -7.637], [-7.618, -1.344, -7.624], [-3.81, -1.341, -7.616], [-7.618, -6.735, -7.609], [-9.526, -9.423, -5.724], [-5.713, -9.424, -5.722], [-5.713, -4.036, -5.724], [-1.905, -4.037, -5.721], [-7.619, -5.383, -5.705], [-3.809, -5.388, -5.715], [-3.81, 0.005, -5.707], [0.002, 0.001, -5.711], [-7.62, -6.735, -3.81], [-3.81, -6.735, -3.81], [-3.81, -1.347, -3.81], [-7.62, -1.347, -3.81], [-5.715, -2.694, -3.81], [-1.905, -2.694, -3.81], [-5.715, -8.082, -3.81], [-9.525, -8.082, -3.81], [-5.715, -4.041, -1.905], [-1.905, -4.041, -1.905], [-5.715, -9.429, -1.905], [-9.525, -9.429, -1.905], [-3.81, 0.0, -1.905], [0.0, 0.0, -1.905], [-3.81, -5.388, -1.905], [-7.62, -5.388, -1.905], [-3.81, -1.347, 0.0], [-7.62, -1.347, 0.0], [-3.81, -6.735, 0.0], [-7.62, -6.735, 0.0], [-5.715, -8.082, 0.0], [-9.525, -8.082, 0.0], [-1.905, -2.694, 0.0], [-5.715, -2.694, 0.0], [-5.715, -9.429, 1.905], [-9.525, -9.429, 1.905], [-1.905, -4.041, 1.905], [-5.715, -4.041, 1.905], [-3.81, -5.388, 1.905], [-7.62, -5.388, 1.905], [0.0, 0.0, 1.905], [-3.81, 0.0, 1.905], [-3.81, -6.735, 3.81], [-7.62, -6.735, 3.81], [-7.62, -1.347, 3.81], [-3.81, -1.347, 3.81], [-1.905, -2.694, 3.81], [-5.715, -2.694, 3.81], [-9.525, -8.082, 3.81], [-5.715, -8.082, 3.81], [-1.908, -4.039, 5.72], [-5.715, -4.038, 5.722], [-9.525, -9.428, 5.719], [-5.717, -9.427, 5.721], [-0.001, 0.003, 5.706], [-3.811, -0.002, 5.717], [-7.62, -5.384, 5.708], [-3.812, -5.389, 5.712], [-7.623, -1.352, 7.607], [-7.622, -6.734, 7.614], [-3.813, -6.737, 7.622], [-3.812, -1.341, 7.636], [-9.526, -8.079, 7.622], [-1.912, -2.691, 7.624], [-5.719, -8.082, 7.627], [-5.713, -2.69, 7.627], [-7.624, 0.004, 9.486], [-7.623, -5.379, 9.499], [-3.815, -5.393, 9.517], [-3.814, -0.006, 9.546], [-9.528, -9.421, 9.538], [-1.912, -4.03, 9.544], [-5.72, -9.42, 9.549], [-5.716, -4.028, 9.55], [-7.626, -1.354, 11.408], [-7.626, -6.746, 11.414], [-3.816, -6.739, 11.45], [-3.817, -1.347, 11.484], [-9.525, -8.1, 11.472], [-1.914, -2.702, 11.476], [-5.727, -8.095, 11.485], [-5.72, -2.705, 11.489], [-3.82, -10.43, 12.909], [-3.818, -5.078, 13.026], [-7.631, -5.125, 13.003], [-7.628, -10.569, 13.193], [-9.532, -9.348, 13.414], [-1.896, -3.956, 13.424], [-5.725, -9.345, 13.436], [-5.744, -3.967, 13.438], [-7.564, -6.881, 16.184], [-3.76, -0.469, 16.188], [-7.586, -2.588, 16.196], [-3.781, -9.047, 16.265], [-3.767, -4.847, 16.27], [-8.829, -9.06, 17.675], [-5.053, -2.613, 17.673], [-8.842, -4.763, 17.716], [-1.252, -0.455, 17.726], [-5.097, -6.922, 17.781], [-6.339, -4.766, 20.094], [-2.525, -6.928, 20.094], [-6.345, -9.083, 20.096], [-6.336, -0.461, 20.08], [-2.526, -2.608, 20.085], [-7.623, -6.92, 21.585], [-3.803, -9.084, 21.58], [-3.816, -0.464, 21.584], [-7.624, -2.6, 21.583], [-3.802, -4.768, 21.579], [-5.103, -6.93, 24.028], [-8.921, -9.068, 24.036], [-1.305, -0.461, 24.035], [-5.111, -2.612, 24.029], [-8.928, -4.774, 24.036], [-6.392, -9.069, 25.526], [-6.393, -0.457, 25.524], [-2.588, -2.612, 25.521], [-6.388, -4.772, 25.518], [-2.587, -6.923, 25.537]]}, "structure_relaxed_in_r2scan": {"lattice_angstrom": [[-7.62, 0.0, 0.0], [-3.81, -10.776, 0.0], [-1.278, -1.112, 45.642]], "species": ["Sb", "Sb", "Sb", "Sb", "Sb", "Sb", "Sb", "Sb", "Sb", "Sb", "S", "S", "S", "S", "Zn", "Zn", "Zn", "Zn", "Zn", "Zn", "Zn", "Zn", "S", "S", "S", "S", "S", "S", "S", "S", "Zn", "Zn", "Zn", "Zn", "Zn", "Zn", "Zn", "Zn", "S", "S", "S", "S", "S", "S", "S", "S", "Zn", "Zn", "Zn", "Zn", "S", "S", "S", "S", "Zn", "Zn", "Zn", "Zn", "S", "S", "S", "S", "Zn", "Zn", "Zn", "Zn", "S", "S", "S", "S", "Zn", "Zn", "Zn", "Zn", "S", "S", "S", "S", "Zn", "Zn", "Zn", "Zn", "S", "S", "S", "S", "Zn", "Zn", "Zn", "Zn", "S", "S", "S", "S", "Zn", "Zn", "Zn", "Zn", "S", "S", "S", "S", "Zn", "Zn", "Zn", "Zn", "Zn", "Zn", "Zn", "Zn", "S", "S", "S", "S", "S", "S", "S", "S", "Zn", "Zn", "Zn", "Zn", "Zn", "Zn", "Zn", "Zn", "S", "S", "S", "S", "Sb", "Sb", "Sb", "Sb", "Sb", "Sb", "Sb", "Sb", "Sb", "Sb", "Sb", "Sb", "Sb", "Sb", "Sb", "Sb", "Sb", "Sb", "Sb", "Sb", "Sb", "Sb", "Sb", "Sb", "Sb", "Sb", "Sb", "Sb", "Sb", "Sb"], "cartesian_positions_angstrom": [[-6.34, -1.527, -17.842], [-6.373, -5.827, -17.77], [-6.411, -10.128, -17.752], [-10.186, -7.995, -17.71], [-2.607, -3.664, -17.71], [-3.851, -10.23, -16.314], [-7.647, -3.639, -16.319], [-7.649, -7.946, -16.227], [-3.865, -1.485, -16.215], [-3.855, -5.855, -16.204], [-9.505, -9.345, -13.42], [-5.715, -3.949, -13.427], [-5.735, -9.332, -13.411], [-1.908, -3.956, -13.404], [-3.814, -5.18, -13.196], [-7.617, -10.494, -12.979], [-3.813, -10.456, -13.024], [-7.618, -5.033, -12.904], [-9.526, -8.079, -11.488], [-5.708, -2.699, -11.489], [-5.711, -8.078, -11.476], [-1.909, -2.702, -11.475], [-3.809, -6.727, -11.469], [-7.619, -1.343, -11.441], [-3.808, -1.353, -11.398], [-7.618, -6.732, -11.393], [-5.713, -4.027, -9.539], [-9.526, -9.413, -9.539], [-5.71, -9.415, -9.534], [-1.904, -4.029, -9.529], [-3.808, -5.383, -9.548], [-7.617, 0.004, -9.52], [-3.809, 0.017, -9.496], [-7.618, -5.375, -9.483], [-5.712, -2.693, -7.629], [-9.529, -8.078, -7.629], [-1.906, -2.69, -7.624], [-5.708, -8.078, -7.626], [-3.809, -6.725, -7.632], [-7.618, -1.345, -7.62], [-3.81, -1.342, -7.609], [-7.618, -6.737, -7.603], [-9.526, -9.424, -5.718], [-5.712, -9.426, -5.716], [-5.713, -4.038, -5.718], [-1.905, -4.038, -5.716], [-7.619, -5.381, -5.708], [-3.81, -5.387, -5.719], [-3.81, 0.008, -5.709], [0.001, 0.002, -5.715], [-7.62, -6.735, -3.81], [-3.81, -6.735, -3.81], [-3.81, -1.347, -3.81], [-7.62, -1.347, -3.81], [-5.715, -2.694, -3.81], [-1.905, -2.694, -3.81], [-5.715, -8.082, -3.81], [-9.525, -8.082, -3.81], [-5.715, -4.041, -1.905], [-1.905, -4.041, -1.905], [-5.715, -9.429, -1.905], [-9.525, -9.429, -1.905], [-3.81, 0.0, -1.905], [0.0, 0.0, -1.905], [-3.81, -5.388, -1.905], [-7.62, -5.388, -1.905], [-3.81, -1.347, 0.0], [-7.62, -1.347, 0.0], [-3.81, -6.735, 0.0], [-7.62, -6.735, 0.0], [-5.715, -8.082, 0.0], [-9.525, -8.082, 0.0], [-1.905, -2.694, 0.0], [-5.715, -2.694, 0.0], [-5.715, -9.429, 1.905], [-9.525, -9.429, 1.905], [-1.905, -4.041, 1.905], [-5.715, -4.041, 1.905], [-3.81, -5.388, 1.905], [-7.62, -5.388, 1.905], [0.0, 0.0, 1.905], [-3.81, 0.0, 1.905], [-3.81, -6.735, 3.81], [-7.62, -6.735, 3.81], [-7.62, -1.347, 3.81], [-3.81, -1.347, 3.81], [-1.905, -2.694, 3.81], [-5.715, -2.694, 3.81], [-9.525, -8.082, 3.81], [-5.715, -8.082, 3.81], [-1.908, -4.04, 5.715], [-5.714, -4.038, 5.717], [-9.525, -9.428, 5.714], [-5.717, -9.428, 5.716], [-0.001, 0.006, 5.708], [-3.811, -0.001, 5.72], [-7.62, -5.382, 5.71], [-3.812, -5.387, 5.715], [-7.622, -1.354, 7.602], [-7.621, -6.735, 7.608], [-3.813, -6.738, 7.619], [-3.812, -1.342, 7.632], [-9.525, -8.082, 7.624], [-1.912, -2.695, 7.626], [-5.719, -8.085, 7.629], [-5.711, -2.694, 7.629], [-7.623, 0.006, 9.482], [-7.622, -5.376, 9.496], [-3.814, -5.39, 9.519], [-3.813, -0.001, 9.548], [-9.528, -9.423, 9.527], [-1.912, -4.033, 9.532], [-5.719, -9.422, 9.537], [-5.715, -4.031, 9.537], [-7.624, -1.352, 11.391], [-7.625, -6.748, 11.396], [-3.813, -6.74, 11.439], [-3.814, -1.347, 11.468], [-9.523, -8.098, 11.473], [-1.913, -2.697, 11.474], [-5.725, -8.095, 11.487], [-5.716, -2.699, 11.485], [-3.817, -10.428, 12.901], [-3.812, -5.078, 13.022], [-7.627, -5.118, 12.983], [-7.621, -10.581, 13.202], [-9.526, -9.353, 13.401], [-1.889, -3.954, 13.408], [-5.72, -9.346, 13.423], [-5.739, -3.965, 13.416], [-7.569, -6.879, 16.193], [-3.773, -0.476, 16.192], [-7.6, -2.564, 16.203], [-3.792, -9.029, 16.304], [-3.777, -4.849, 16.304], [-8.829, -9.061, 17.691], [-5.066, -2.62, 17.694], [-8.832, -4.753, 17.732], [-1.251, -0.452, 17.752], [-5.1, -6.925, 17.83], [-6.343, -4.766, 20.125], [-2.531, -6.92, 20.113], [-6.351, -9.08, 20.119], [-6.345, -0.456, 20.112], [-2.536, -2.601, 20.104], [-7.615, -6.925, 21.621], [-3.803, -9.079, 21.609], [-3.81, -0.465, 21.617], [-7.625, -2.605, 21.615], [-3.793, -4.767, 21.608], [-5.096, -6.93, 23.998], [-8.914, -9.077, 24.014], [-1.295, -0.461, 24.005], [-5.111, -2.614, 24.004], [-8.916, -4.776, 24.013], [-6.372, -9.078, 25.505], [-6.376, -0.467, 25.51], [-2.568, -2.618, 25.502], [-6.367, -4.782, 25.502], [-2.566, -6.932, 25.516]]}}, {"contact_face": "(10-11)", "contact_strains_percent": [1.3, -4.2], "area_angstrom2": 102.6, "formula": "S65Sb48Zn65", "electron_barrier_eV": 1.68, "hole_barrier_eV": 1.68, "interface_energy_J_per_m2": 0.76, "rough_electron_barriers_at_the_semiconductors_upper_and_lower_faces_from_the_field_in_its_middle_eV": [1.74, 1.62], "k_mesh": [4, 2, 1], "largest_force_eV_per_angstrom": 0.074, "relaxation_settled": true, "thickest_mixed_layer_angstrom": 0.0, "contact_atoms": 48, "contact_atoms_over_3.6_angstrom_from_the_semiconductors": 38, "structure_from_the_learned_potential": {"lattice_angstrom": [[-7.62, 5.388, 0.0], [-3.81, -10.776, 0.0], [0.896, -3.469, 41.334]], "species": ["Sb", "Sb", "Sb", "Sb", "Sb", "Sb", "Sb", "Sb", "Sb", "Sb", "Sb", "Sb", "S", "S", "S", "S", "S", "Zn", "Zn", "Zn", "Zn", "Zn", "S", "S", "S", "S", "Zn", "S", "Zn", "Zn", "Zn", "Zn", "Zn", "Zn", "Zn", "Zn", "Zn", "S", "S", "S", "S", "S", "S", "S", "S", "S", "S", "Zn", "Zn", "Zn", "Zn", "Zn", "S", "S", "S", "S", "S", "Zn", "Zn", "Zn", "Zn", "Zn", "S", "S", "S", "S", "S", "Zn", "Zn", "Zn", "Zn", "Zn", "S", "S", "S", "S", "S", "Zn", "Zn", "Zn", "Zn", "Zn", "S", "S", "S", "S", "S", "Zn", "Zn", "Zn", "Zn", "Zn", "S", "S", "S", "S", "S", "Zn", "Zn", "Zn", "Zn", "Zn", "S", "S", "S", "S", "S", "Zn", "Zn", "Zn", "Zn", "Zn", "S", "S", "S", "S", "S", "Zn", "Zn", "Zn", "Zn", "Zn", "Zn", "Zn", "Zn", "Zn", "S", "S", "Zn", "S", "S", "S", "Zn", "Zn", "Zn", "Zn", "Zn", "S", "S", "S", "S", "S", "Sb", "Sb", "Sb", "Sb", "Sb", "Sb", "Sb", "Sb", "Sb", "Sb", "Sb", "Sb", "Sb", "Sb", "Sb", "Sb", "Sb", "Sb", "Sb", "Sb", "Sb", "Sb", "Sb", "Sb", "Sb", "Sb", "Sb", "Sb", "Sb", "Sb", "Sb", "Sb", "Sb", "Sb", "Sb", "Sb"], "cartesian_positions_angstrom": [[-10.768, -3.293, -15.72], [-3.198, -4.188, -15.729], [-6.89, 2.966, -15.691], [-6.885, -1.494, -15.685], [-3.136, 0.281, -15.645], [-6.913, -5.95, -15.626], [-9.443, -1.151, -14.304], [-1.805, -2.166, -14.271], [-9.452, -5.62, -14.226], [-5.632, -8.378, -14.221], [-5.638, 0.663, -14.182], [-5.645, -3.785, -14.161], [-3.845, -1.253, -11.541], [-3.807, -6.634, -11.508], [-7.629, -6.669, -11.525], [-7.608, -1.304, -11.495], [-7.59, 4.153, -11.476], [-5.705, -7.893, -11.329], [-5.706, -2.529, -11.259], [-1.91, -2.388, -11.212], [-9.536, -2.349, -10.992], [-5.711, 3.009, -11.01], [-1.897, -4.026, -9.581], [-1.914, 1.358, -9.582], [-5.715, -4.047, -9.537], [-9.516, -4.052, -9.492], [-3.808, -0.02, -9.582], [-5.715, 1.332, -9.49], [-7.602, -5.412, -9.577], [-3.811, -5.384, -9.563], [-7.617, -0.014, -9.57], [-7.631, 5.401, -9.535], [-5.715, -8.085, -7.644], [-1.904, -2.704, -7.632], [-5.716, -2.688, -7.62], [-9.521, -2.689, -7.579], [-5.714, 2.7, -7.579], [-3.805, -1.342, -7.645], [-3.807, -6.726, -7.638], [-7.619, -6.728, -7.635], [-7.622, -1.334, -7.629], [-7.622, 4.047, -7.623], [-5.714, -4.037, -5.722], [-5.712, 1.339, -5.703], [-1.907, -4.039, -5.724], [-5.715, -9.421, -5.73], [-9.525, -4.05, -5.703], [-3.802, -0.006, -5.722], [-7.614, -5.39, -5.716], [-0.008, 0.001, -5.711], [-3.812, -5.39, -5.718], [-7.623, 0.001, -5.712], [-3.81, -1.347, -3.81], [-7.62, -6.735, -3.81], [-7.62, 4.041, -3.81], [-3.81, -6.735, -3.81], [-7.62, -1.347, -3.81], [-5.715, -8.082, -3.81], [-5.715, -2.694, -3.81], [-9.525, -2.694, -3.81], [-1.905, -2.694, -3.81], [-5.715, 2.694, -3.81], [-5.715, -9.429, -1.905], [-5.715, -4.041, -1.905], [-9.525, -4.041, -1.905], [-1.905, -4.041, -1.905], [-5.715, 1.347, -1.905], [-3.81, -5.388, -1.905], [-3.81, 0.0, -1.905], [-7.62, 0.0, -1.905], [-3.81, -10.776, -1.905], [-7.62, -5.388, -1.905], [-3.81, -6.735, 0.0], [-3.81, -1.347, 0.0], [-7.62, -1.347, 0.0], [-7.62, 4.041, 0.0], [-7.62, -6.735, 0.0], [-1.905, -2.694, 0.0], [-5.715, -8.082, 0.0], [-5.715, 2.694, 0.0], [-9.525, -2.694, 0.0], [-5.715, -2.694, 0.0], [-1.905, -4.041, 1.905], [-5.715, -9.429, 1.905], [-5.715, 1.347, 1.905], [-9.525, -4.041, 1.905], [-5.715, -4.041, 1.905], [-3.81, -10.776, 1.905], [-3.81, -5.388, 1.905], [-7.62, -5.388, 1.905], [-7.62, 0.0, 1.905], [-3.81, 0.0, 1.905], [-7.62, 4.041, 3.81], [-3.81, -6.735, 3.81], [-7.62, -6.735, 3.81], [-7.62, -1.347, 3.81], [-3.81, -1.347, 3.81], [-9.525, -2.694, 3.81], [-1.905, -2.694, 3.81], [-5.715, -2.694, 3.81], [-5.715, 2.694, 3.81], [-5.715, -8.082, 3.81], [-9.527, -4.036, 5.728], [-1.906, -4.034, 5.726], [-5.714, -4.052, 5.701], [-5.716, 1.343, 5.715], [-5.713, -9.438, 5.703], [-7.626, -0.001, 5.716], [0.007, -0.007, 5.722], [-3.812, -0.004, 5.719], [-7.628, -5.388, 5.714], [-3.802, -5.392, 5.72], [-7.623, -1.347, 7.624], [-7.613, 4.04, 7.636], [-7.624, -6.73, 7.626], [-3.807, -6.731, 7.638], [-3.813, -1.337, 7.639], [-5.716, -8.076, 7.581], [-5.714, -2.695, 7.581], [-1.907, -2.69, 7.634], [-9.527, -2.707, 7.647], [-5.712, 2.678, 7.62], [-7.642, -0.002, 9.542], [-7.637, -5.388, 9.553], [-7.62, 5.36, 9.573], [-3.783, -5.408, 9.576], [-1.902, 1.325, 9.487], [-5.708, -4.064, 9.492], [-3.798, -0.027, 9.592], [-1.908, -4.031, 9.558], [-9.537, -4.035, 9.589], [-5.71, 1.336, 9.553], [-5.717, -2.352, 10.979], [-5.693, -7.776, 11.007], [-5.741, 2.993, 11.145], [-1.901, -2.582, 11.367], [-9.526, -2.511, 11.348], [-7.618, -1.255, 11.475], [-7.601, -6.677, 11.474], [-7.656, 4.132, 11.528], [-3.816, -6.652, 11.532], [-3.798, -1.308, 11.523], [-1.987, -3.945, 14.107], [-2.008, 0.535, 14.161], [-5.794, -5.759, 14.201], [-9.599, -3.167, 14.198], [-5.795, 3.082, 14.275], [-5.796, -1.329, 14.288], [-8.351, -0.985, 15.629], [-0.724, -1.853, 15.631], [-8.314, -5.489, 15.656], [-4.499, -8.146, 15.635], [-4.439, -3.675, 15.674], [-4.458, 0.803, 15.719], [-7.139, -7.625, 18.004], [-10.968, -4.91, 17.995], [-7.173, 1.368, 17.992], [-7.174, -3.108, 17.986], [-3.322, -1.336, 18.017], [-3.332, -5.806, 17.998], [-9.651, -2.812, 19.464], [-5.841, -5.49, 19.452], [-2.033, 0.797, 19.468], [-2.032, -3.7, 19.477], [-5.848, 3.478, 19.447], [-5.855, -1.002, 19.451], [-4.694, 1.373, 21.868], [-0.884, -1.362, 21.839], [-8.499, -0.452, 21.846], [-8.504, -4.923, 21.853], [-4.713, -3.096, 21.86], [-4.72, -7.605, 21.836], [-11.02, -4.623, 23.29], [-7.196, -7.284, 23.325], [-3.379, -1.004, 23.326], [-3.4, -5.51, 23.302], [-7.211, 1.678, 23.309], [-7.213, -2.789, 23.313]]}, "structure_relaxed_in_r2scan": {"lattice_angstrom": [[-7.62, 5.388, 0.0], [-3.81, -10.776, 0.0], [0.854, -3.425, 41.325]], "species": ["Sb", "Sb", "Sb", "Sb", "Sb", "Sb", "Sb", "Sb", "Sb", "Sb", "Sb", "Sb", "S", "S", "S", "S", "S", "Zn", "Zn", "Zn", "Zn", "Zn", "S", "S", "S", "S", "Zn", "S", "Zn", "Zn", "Zn", "Zn", "Zn", "Zn", "Zn", "Zn", "Zn", "S", "S", "S", "S", "S", "S", "S", "S", "S", "S", "Zn", "Zn", "Zn", "Zn", "Zn", "S", "S", "S", "S", "S", "Zn", "Zn", "Zn", "Zn", "Zn", "S", "S", "S", "S", "S", "Zn", "Zn", "Zn", "Zn", "Zn", "S", "S", "S", "S", "S", "Zn", "Zn", "Zn", "Zn", "Zn", "S", "S", "S", "S", "S", "Zn", "Zn", "Zn", "Zn", "Zn", "S", "S", "S", "S", "S", "Zn", "Zn", "Zn", "Zn", "Zn", "S", "S", "S", "S", "S", "Zn", "Zn", "Zn", "Zn", "Zn", "S", "S", "S", "S", "S", "Zn", "Zn", "Zn", "Zn", "Zn", "Zn", "Zn", "Zn", "Zn", "S", "S", "Zn", "S", "S", "S", "Zn", "Zn", "Zn", "Zn", "Zn", "S", "S", "S", "S", "S", "Sb", "Sb", "Sb", "Sb", "Sb", "Sb", "Sb", "Sb", "Sb", "Sb", "Sb", "Sb", "Sb", "Sb", "Sb", "Sb", "Sb", "Sb", "Sb", "Sb", "Sb", "Sb", "Sb", "Sb", "Sb", "Sb", "Sb", "Sb", "Sb", "Sb", "Sb", "Sb", "Sb", "Sb", "Sb", "Sb"], "cartesian_positions_angstrom": [[-10.792, -3.27, -15.735], [-3.222, -4.174, -15.754], [-6.9, 2.991, -15.708], [-6.911, -1.455, -15.706], [-3.168, 0.308, -15.662], [-6.958, -5.908, -15.644], [-9.458, -1.155, -14.315], [-1.808, -2.19, -14.284], [-9.47, -5.621, -14.22], [-5.644, -8.394, -14.222], [-5.643, 0.649, -14.17], [-5.654, -3.801, -14.168], [-3.838, -1.253, -11.537], [-3.798, -6.639, -11.505], [-7.617, -6.675, -11.514], [-7.596, -1.307, -11.489], [-7.579, 4.147, -11.473], [-5.693, -7.908, -11.327], [-5.692, -2.523, -11.227], [-1.902, -2.399, -11.217], [-9.528, -2.355, -10.982], [-5.7, 3.004, -10.998], [-1.896, -4.029, -9.574], [-1.909, 1.353, -9.569], [-5.71, -4.054, -9.521], [-9.512, -4.056, -9.482], [-3.803, -0.023, -9.588], [-5.711, 1.327, -9.478], [-7.599, -5.415, -9.579], [-3.806, -5.389, -9.568], [-7.615, -0.011, -9.574], [-7.628, 5.398, -9.539], [-5.713, -8.083, -7.644], [-1.902, -2.703, -7.634], [-5.715, -2.686, -7.617], [-9.519, -2.69, -7.576], [-5.714, 2.699, -7.576], [-3.803, -1.344, -7.641], [-3.805, -6.729, -7.633], [-7.618, -6.731, -7.63], [-7.621, -1.335, -7.626], [-7.621, 4.046, -7.619], [-5.713, -4.038, -5.718], [-5.711, 1.337, -5.7], [-1.906, -4.04, -5.723], [-5.715, -9.422, -5.728], [-9.524, -4.051, -5.7], [-3.8, -0.009, -5.726], [-7.612, -5.393, -5.719], [-0.008, -0.001, -5.714], [-3.811, -5.392, -5.721], [-7.623, -0.0, -5.715], [-3.81, -1.347, -3.81], [-7.62, -6.735, -3.81], [-7.62, 4.041, -3.81], [-3.81, -6.735, -3.81], [-7.62, -1.347, -3.81], [-5.715, -8.082, -3.81], [-5.715, -2.694, -3.81], [-9.525, -2.694, -3.81], [-1.905, -2.694, -3.81], [-5.715, 2.694, -3.81], [-5.715, -9.429, -1.905], [-5.715, -4.041, -1.905], [-9.525, -4.041, -1.905], [-1.905, -4.041, -1.905], [-5.715, 1.347, -1.905], [-3.81, -5.388, -1.905], [-3.81, 0.0, -1.905], [-7.62, 0.0, -1.905], [-3.81, -10.776, -1.905], [-7.62, -5.388, -1.905], [-3.81, -6.735, 0.0], [-3.81, -1.347, 0.0], [-7.62, -1.347, 0.0], [-7.62, 4.041, 0.0], [-7.62, -6.735, 0.0], [-1.905, -2.694, 0.0], [-5.715, -8.082, 0.0], [-5.715, 2.694, 0.0], [-9.525, -2.694, 0.0], [-5.715, -2.694, 0.0], [-1.905, -4.041, 1.905], [-5.715, -9.429, 1.905], [-5.715, 1.347, 1.905], [-9.525, -4.041, 1.905], [-5.715, -4.041, 1.905], [-3.81, -10.776, 1.905], [-3.81, -5.388, 1.905], [-7.62, -5.388, 1.905], [-7.62, 0.0, 1.905], [-3.81, 0.0, 1.905], [-7.62, 4.041, 3.81], [-3.81, -6.735, 3.81], [-7.62, -6.735, 3.81], [-7.62, -1.347, 3.81], [-3.81, -1.347, 3.81], [-9.525, -2.694, 3.81], [-1.905, -2.694, 3.81], [-5.715, -2.694, 3.81], [-5.715, 2.694, 3.81], [-5.715, -8.082, 3.81], [-9.528, -4.035, 5.727], [-1.906, -4.032, 5.726], [-5.715, -4.052, 5.699], [-5.718, 1.344, 5.716], [-5.714, -9.438, 5.7], [-7.627, -0.001, 5.719], [0.006, -0.009, 5.726], [-3.814, -0.005, 5.722], [-7.63, -5.388, 5.717], [-3.801, -5.393, 5.724], [-7.625, -1.345, 7.622], [-7.616, 4.041, 7.634], [-7.628, -6.728, 7.622], [-3.81, -6.73, 7.634], [-3.817, -1.336, 7.635], [-5.719, -8.073, 7.577], [-5.716, -2.692, 7.578], [-1.91, -2.687, 7.641], [-9.53, -2.702, 7.65], [-5.715, 2.682, 7.624], [-7.65, 0.001, 9.548], [-7.644, -5.382, 9.552], [-7.629, 5.357, 9.58], [-3.785, -5.403, 9.58], [-1.907, 1.328, 9.475], [-5.715, -4.063, 9.481], [-3.806, -0.018, 9.592], [-1.913, -4.028, 9.557], [-9.544, -4.036, 9.579], [-5.721, 1.341, 9.55], [-5.73, -2.353, 10.97], [-5.706, -7.779, 11.002], [-5.757, 2.991, 11.158], [-1.919, -2.592, 11.394], [-9.54, -2.515, 11.343], [-7.632, -1.26, 11.473], [-7.612, -6.671, 11.47], [-7.673, 4.135, 11.524], [-3.828, -6.651, 11.523], [-3.813, -1.299, 11.513], [-1.969, -3.936, 14.072], [-1.992, 0.548, 14.142], [-5.772, -5.744, 14.192], [-9.557, -3.195, 14.199], [-5.754, 3.063, 14.287], [-5.755, -1.32, 14.289], [-8.285, -1.075, 15.674], [-0.691, -1.894, 15.619], [-8.254, -5.565, 15.706], [-4.452, -8.179, 15.625], [-4.398, -3.688, 15.663], [-4.414, 0.768, 15.758], [-7.157, -7.602, 18.021], [-10.984, -4.871, 18.0], [-7.193, 1.419, 17.999], [-7.215, -3.051, 17.978], [-3.342, -1.317, 18.033], [-3.35, -5.772, 18.0], [-9.654, -2.825, 19.498], [-5.814, -5.547, 19.499], [-2.012, 0.752, 19.509], [-2.026, -3.722, 19.509], [-5.832, 3.452, 19.486], [-5.846, -1.027, 19.483], [-4.719, 1.419, 21.817], [-0.907, -1.325, 21.795], [-8.519, -0.41, 21.802], [-8.524, -4.872, 21.802], [-4.739, -3.048, 21.802], [-4.749, -7.556, 21.781], [-11.002, -4.657, 23.271], [-7.194, -7.298, 23.304], [-3.37, -1.034, 23.305], [-3.391, -5.529, 23.276], [-7.197, 1.66, 23.287], [-7.207, -2.793, 23.29]]}}], "notes_on_the_results": {"notes": ["the calculated gap is 0.2 to 0.4 eV narrower than the measured one"]}, "run_times": ["structure search with the learned potential PET-MAD, 3 runs (160 to 178 atoms): 359 to 779 s each on 16 vCPUs (AMD EPYC, Intel Xeon).", "r²SCAN relaxation in our DFT code, 3 runs (160 to 178 atoms): 146 to 215 s each on 16 vCPUs (AMD EPYC).", "r²SCAN single point in our DFT code (160 atoms): 437 s on 60 vCPUs (AMD EPYC).", "r²SCAN single point in our DFT code, 2 runs (160 to 178 atoms): 143 to 198 s each on 60 vCPUs (AMD EPYC, Intel Xeon)."]}